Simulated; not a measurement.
{"formula": "Ca3Au4Zn2", "space_group": "C2/m", "property": "relaxed structure and formation energy", "method": {"name": "r²SCAN", "program": "our DFT code", "known_error": "On alloys and other crystals with few anions or none in our tests, it missed measured formation enthalpies by 0.05 eV per atom and volumes by 1.5% on average. Its competing phases and elements may have used any of our builds. Put on one zero, their energies agreed within 0.13 meV per atom in nine of ten, but about one magnetic run in fifty ended in another state."}, "notes": ["A learned potential took the relaxation's first steps, and DFT finished it. No distortion of lower symmetry was looked for, except any that an order of spins or orbitals brings, so the crystal may be unstable against one.", "The values with spin–orbit coupling rest on a further run, with no atom moved. All the others leave it out. In our tests on six compounds, our DFT code and VASP differed by 0.01 eV per atom on average in the coupling's effect on the formation energy.", "The hull is built from a list of measured and predicted phases of these elements, in the same method. Most of those were relaxed by a learned potential and then loosely by DFT, which in a few left the potential's cell as it was.", "In our tests the cohesive energies of 22 transition metals missed by 0.4 eV per atom on average, and a compound carries its elements' errors in proportion.", "The states at the Fermi level are averaged over about 0.1 eV.", "A label such as Ca1 counts that element's sites, in the structure's order.", "The formation energy is relative to fcc Ca, fcc Au and hcp Zn.", "Our list of phases has no other structure of this formula, so none was compared."], "values": {"formation_energy_eV_per_atom": -0.704, "energy_above_hull_meV_per_atom": 2, "cohesive_energy_eV_per_atom": 3.25, "band_gap_eV": 0.0, "states_at_fermi_level_per_eV_per_atom": 0.47, "unenhanced_sommerfeld_coefficient_mJ_per_K2_per_mol_of_atoms": 1.11, "density_g_per_cm3": 8.76, "volume_Å3_per_atom": 21.89, "magnetic_order": "none", "formation_energy_with_spin_orbit_eV_per_atom": -0.715, "band_gap_with_spin_orbit_eV": 0.0, "states_at_fermi_level_with_spin_orbit_per_eV_per_atom": 0.45, "dimensions_of_bonding": 3, "is_polar": false, "nearest_neighbours_Å": {"Au–Zn": 2.57, "Ca–Au": 3.04}, "neighbours": {"Ca1": "8 Au (4 at 3.16 and 4 at 3.34 Å) and 4 Zn at 3.55 Å", "Ca2": "8 Au at 3.04 to 3.38 Å, 4 Zn (2 at 3.17, 1 at 3.19 and 1 at 3.22 Å) and 1 Ca at 3.52 Å", "Au1": "3 Zn (2 at 2.58 and 1 at 2.77 Å), 1 Au at 2.88 Å and 6 Ca (4 at 3.21, 1 at 3.34 and 1 at 3.38 Å)", "Au2": "1 Zn at 2.57 Å, 2 Au at 2.81 Å and 6 Ca at 3.04 to 3.34 Å", "Zn": "4 Au (1 at 2.57, 2 at 2.58 and 1 at 2.77 Å) and 6 Ca at 3.17 to 3.55 Å"}, "shortest_distances_of_other_pairs_Å": {"Zn–Zn": 3.62}, "lowest_mixture_of_other_formulas": [{"formula": "Ca2Au3Zn", "space_group": "Cm", "share_of_atoms": 0.667, "formation_energy_eV_per_atom": -0.729, "structure_is_from": "OQMD"}, {"formula": "CaAuZn", "space_group": "Pnma", "share_of_atoms": 0.333, "formation_energy_eV_per_atom": -0.66, "structure_is_by_analogy": true}], "energy_above_that_mixture_meV_per_atom": 2}, "structure": {"cell": {"a": 10.801, "b": 4.531, "c": 8.741, "beta": 112.93}, "sites": [["Ca", "2a", 0, 0, 0], ["Ca", "4i", 0.359, 0, 0.3101], ["Au", "4i", 0.0876, 0, 0.4112], ["Au", "4i", 0.281, 0, 0.9264], ["Zn", "4i", 0.3393, 0, 0.6684]], "relaxed_in": "r²SCAN", "before_relaxation": {"source": "a calculated one from the Open Quantum Materials Database", "space_group": "C2/m", "cell": {"a": 10.819, "b": 4.617, "c": 8.781, "beta": 112.9}, "sites": [["Ca", "2a", 0, 0, 0], ["Ca", "4i", 0.3581, 0, 0.311], ["Au", "4i", 0.0856, 0, 0.4078], ["Au", "4i", 0.2798, 0, 0.9265], ["Zn", "4i", 0.34, 0, 0.6677]]}}, "notes_on_the_results": {"notes": ["The relaxed crystal is itself among the listed phases, one from OQMD.", "No lower state came from starting with parallel spins."]}, "run_times": {"relaxation_and_ground_state": ["The learned potential PET-MAD, first guess at the structure, which DFT may not use (9 atoms): 13 s on 4 vCPUs (Intel Xeon).", "Our DFT code, r²SCAN single point, 2 runs (9 atoms): 15 s (192 k-points, light settings) and 18 s (64 k-points, spin-polarised) on 4 vCPUs (AMD EPYC).", "Our DFT code, r²SCAN single point, 3 runs (9 atoms): from 9 s (192 k-points, spin-polarised, light settings) to 15 s (480 k-points) on 16 vCPUs (AMD EPYC), summing to 34 s.", "Our DFT code, r²SCAN relaxation, 2 runs (9 atoms): 13 s (192 k-points, 4 steps) and 21 s (480 k-points, 6 steps) on 16 vCPUs (AMD EPYC).", "Our DFT code, r²SCAN single point with band energies (9 atoms, 240 k-points, bands at 314 k-points): 19 s on 16 vCPUs (AMD EPYC).", "Our DFT code, r²SCAN single point with density of states (9 atoms, 98 k-points, 784-point k-mesh for the density of states): 10 s on 16 vCPUs (AMD EPYC).", "Our DFT code, r²SCAN+SOC single point with density of states (9 atoms, 98 k-points, 784-point k-mesh for the density of states): 38 s on 16 vCPUs (AMD EPYC).", "Together these used 39 vCPU-minutes."]}}